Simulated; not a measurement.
{"formula": "NaLaIn2Cl6", "space_group": "R3", "property": "effective masses", "method": {"name": "r²SCAN+rVV10 without spin–orbit coupling or phonons, as the bare bands' conductivity masses, averaged over each edge's carriers at 300 K", "program": "The DFT code and BoltzTraP2 26.3.1"}, "notes": ["A carrier's mass is the harmonic mean over directions.", "The distance to the next band is the least at one k-point, among the states within 0.1 eV of the edge.", "Spin–orbit coupling on its heavy atoms can change the masses markedly.", "Coordinates of k are in the reciprocal axes of the conventional cell.", "The remaining notes are on the crystal's structure and ground state.", "The gap of a halide in r²SCAN+rVV10 is typically 25 to 35% too narrow, by our tests."], "caution": "Some of these results are doubtful; see the notes after them.", "values": {"electron_mass_mₑ": 8.7, "electron_masses_by_direction_mₑ": {"in the ab plane": 12, "along c": 5.5}, "electron_density_of_states_mass_mₑ": 13, "effective_density_of_conduction_states_at_300_K_per_cm3": 1.2e+21, "conduction_bottom_at": "zone-boundary point k = (0, 0, 1.5)", "distance_to_the_next_conduction_band_eV": 0.01, "hole_mass_mₑ": 3.8, "hole_masses_by_direction_mₑ": {"in the ab plane": 7.5, "along c": 1.9}, "hole_density_of_states_mass_mₑ": 9.0, "effective_density_of_valence_states_at_300_K_per_cm3": 6.7e+20, "valence_top_at": "near k = (0.2, 0, 1.4)", "distance_to_the_next_valence_band_eV": 0.01}, "structure": {"cell": {"a": 7.648, "c": 17.979}, "sites": [["Na", "3a", 0, 0, 0], ["La", "3a", 0, 0, 0.4968], ["In", "3a", 0, 0, 0.2689], ["In", "3a", 0, 0, 0.7734], ["Cl", "9b", 0.0894, 0.7301, 0.0641], ["Cl", "9b", 0.0936, 0.3568, 0.568]], "relaxed_in": "r²SCAN+rVV10", "starting_structure": "a calculated one from the Alexandria database"}, "ground_state": {"method": "r²SCAN+rVV10", "program": "dft", "energy_above_hull_meV_per_atom": 74, "magnetic_order": "none"}, "notes_on_the_results": {"notes": ["HSE06 puts the valence top near k = (0, 0, 1.33), so the holes' masses may differ from these."], "on_the_method": {"known_error": "We have no test on bands as narrow as its electrons' and holes', whose masses depend strongly on the functional, and whose real carriers often hop as small polarons."}}, "run_times": {"this_property": ["r²SCAN+rVV10 single point with band energies, 3 runs (10 atoms, 3×3×3 k-mesh): from 8 s (bands at 1 k-point) to 24 s (bands at 40 k-points) on 4 vCPUs (Intel Xeon), summing to 54 s.", "r²SCAN+rVV10 single point with band energies, 4 runs (10 atoms, 3×3×3 k-mesh): from 18 s (bands at 276 k-points) to 32 s (bands at 320 k-points) on 16 vCPUs (Intel Xeon), summing to 1.7 min.", "BoltzTraP2, band interpolation and Boltzmann transport (10 atoms, 11 bands, 575 irreducible k-points): 25 s on 4 vCPUs (AMD EPYC).", "Together these used 32 vCPU-minutes."]}}